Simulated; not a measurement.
{"series": "the O 1s line of O that is bonded to two Si at an interface, from that of the rutile SnO₂ there, by the stack", "what_changes": "the stack, and the atom's own place and strain", "about": "These values are gathered from the members' own records, and the series may have further members that aren't given here. A pair of members is compared in the methods that have both. The methods disagree on it if two put it in opposite orders, each by more than any stated margin, and it's otherwise too close to tell if one is within that margin. Signs are counted likewise. A percentage is null where the mean size is within the margin. Agreement between methods doesn't show that they're right.", "quantities": [{"quantity": "its shift, in eV", "methods_and_checks": ["XPS binding energies by ΔSCF in VASP 6.6.1, with plane waves to 420 eV and PAW potentials, in the screened hybrid HSE06, the meta-GGA r²SCAN and the GGA PBEsol, each self-consistent. A binding energy is the total energy with one core electron taken from one atom, less the ground state's, with the atoms held. The valence electrons relax about the hole. The hole is spherical and has no spin, and the other core electrons are frozen, so there are no multiplets, spin–orbit splittings, satellites or widths. The structures were relaxed beforehand in our DFT code's HSE06. The runs have the one k-point (¼, ¼, ¼). The electron leaves the cell, and the hole's periodic images are removed by this study's own solution of Komsa and Pasquarello's model, with the layers' calculated optical permittivities. That leaves a lone hole at its nearest interface, with the thick layer on each side going on for ever, and with any layer of under 8.5 Å between them as it is. No layer has free carriers. Each binding energy is calculated as a difference from the same line in a gas, and put on an absolute scale by the measured O 1s at 539.9 eV in H₂O (as given in Huang, J. Chem. Theory Comput., 20, 7990, 2024). A shift uses no measured value. The valence edge of rutile SnO₂ is its bulk's, at the layer's middle in the clean stack, in each functional's own bands, and a crystal's includes spin–orbit coupling. Its distance from this cell's last filled level is our DFT code's, with r²SCAN's for PBEsol. A measurement from the Fermi level is higher by that level's height over the edge. Against measurements, this study's HSE06 values (r²SCAN's at metals) were off on average by 0.32 eV (28.4%) in 55 shifts of atoms at interfaces or defects (with the right sign in 50 of the 51 of 0.3 eV or more), 0.33 eV (12.1%) in 16 shifts between layers (with the right sign in 16 of the 16 of 0.3 eV or more) and 0.42 eV (42% of a typical shift of 1 eV) in 38 lines counted from another element's or from a metal's Fermi level. Our marks are 25% with nine right signs in ten for each of the first two groups, and 0.5 eV for the third. By those, the first misses. Without GeO₂'s values, whose miss led us to change Ge's PAW file, the first group was 0.29 eV (26.6%) off, and the first misses. 49 more measured values have no calculated one. A measured peak's assignment to a bonding is itself often inferred, and some were measured on another shell, as Ga's and Ge's 3d. Of the shifts in the first two groups, O's 12 were 0.50 eV (32.1%) off. As a test of the frozen core, HSE06's shifts between gas molecules were set against all-electron ΔSCF in PySCF: O 1s was, on average over 15 shifts, 0.02 eV (1%) off. Each value is one atom's, in one small model, and atoms of one bonding differ by a few tenths of an eV in a glass. The core is frozen but for the hole."], "members": [{"member": "O221 in a stack of amorphous SiO₂ on rutile SnO₂(101), 0.3 Å into the amorphous SiO₂ from interface 2", "note": "In HSE06 the clean stack has filled states on O up to 0.5 eV over the crystal's valence edge, which can take a hole from a defect.", "HSE06": 1.35, "r²SCAN": 1.37, "PBEsol": 1.31}, {"member": "O244 in a stack of amorphous SiO₂ on rutile SnO₂(101), 1.9 Å into the amorphous SiO₂ from interface 1", "note": "In HSE06 the clean stack has filled states on O up to 0.5 eV over the crystal's valence edge, which can take a hole from a defect.", "HSE06": 0.22, "r²SCAN": 0.25, "PBEsol": 0.25}], "agreement": {"margin": 0.1, "all methods": {"on_each_member's_sign": {"agree": 2, "disagree": 0}, "on_each_pair's_order": {"agree": 1, "disagree": 0}}, "r²SCAN against HSE06": {"on_each_member's_sign": {"agree": 2, "disagree": 0}, "on_each_pair's_order": {"agree": 1, "disagree": 0}, "mean_difference": 0.025, "mean_absolute_difference_as_percent_of_the_mean_size": 3.2, "mean_absolute_difference_in_changes_between_members_as_percent_of_their_mean_size": 0.9}, "PBEsol against HSE06": {"on_each_member's_sign": {"agree": 2, "disagree": 0}, "on_each_pair's_order": {"agree": 1, "disagree": 0}, "mean_difference": -0.005, "mean_absolute_difference_as_percent_of_the_mean_size": 4.5, "mean_absolute_difference_in_changes_between_members_as_percent_of_their_mean_size": 6.2}}}]}